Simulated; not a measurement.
{"formula": "Tl3NpSb3S8", "space_group": "R-3m", "property": "a calculation that gave no result", "of": {"calculation": "an absorption spectrum", "settings": {"gap": "HSE06", "wavelength": 589, "thickness": 500}}, "method": {"name": "an absorption spectrum, for the crystal as relaxed in r²SCAN+rVV10", "program": "dft"}, "notes": ["The remaining notes are on the crystal's structure and ground state.", "A partly filled 5f shell has several states in r²SCAN, and a calculation can end in one that is up to 0.1 eV per atom above the lowest, with another gap and another ranking of the magnetic orders.", "The ground state's moments on neptunium are the spins alone, without the orbital moments that spin–orbit coupling brings. The real moments on neptunium, and their order, may be quite different, or they may vanish.", "With spin–orbit coupling a gap in r²SCAN+rVV10 is usually too narrow, so it needn't be nearer the real one than the gap without.", "r²SCAN+rVV10 can choose the wrong magnetic order, or give one to a crystal that really has none."], "caution": "The crystal's structure or ground state is in some doubt; see the notes after the results.", "structure": {"cell": {"a": 7.982, "c": 22.105}, "sites": [["Tl", "9d", 0.5, 0, 0.5], ["Np", "3a", 0, 0, 0], ["Sb", "9e", 0.5, 0, 0], ["S", "6c", 0, 0, 0.2644], ["S", "18h", 0.1637, 0.8363, 0.0668]], "relaxed_in": "r²SCAN+rVV10", "starting_structure": "a calculated one from the Alexandria database"}, "ground_state": {"method": "r²SCAN+rVV10", "program": "dft", "energy_above_hull_meV_per_atom": 42, "magnetic_order": "antiferromagnetic", "kind_of_order_is_decided_in_this_method": false}, "notes_on_the_results": {"notes": ["The electrons settled in another state when the spectrum was calculated.", "The remaining notes are on the crystal's structure and ground state.", "The ground state's band edges weren't searched for again with spin–orbit coupling, so its gap with that may be too wide.", "In r²SCAN+rVV10, a gap as narrow as this crystal's is often half the real one, or less.", "Its orders lie further apart than couplings of spins could put them, mostly by their fillings of the 5f orbitals, so the order is in doubt."]}, "run_times": {"this_calculation": ["r²SCAN+rVV10 single point with independent-particle optics (30 atoms, 60 k-points, 169 empty bands, k·p interpolation between the k-points, spin-polarised): 2.1 h on 16 vCPUs (Intel Xeon)."]}}